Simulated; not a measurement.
{"formula": "BeGeSb2", "space_group": "I-42d", "property": "dielectric response", "method": {"name": "r²SCAN perturbation theory for the field, and r²SCAN+rVV10 finite displacements for the vibrations, at 0 K", "program": "dft", "known_error": "In our tests against measurements, in r²SCAN, electronic permittivities of main-group and closed-shell compounds were typically 4% too high (65 crystals), and static ones under 20 were 4% off (85, mostly measured at room temperature)."}, "notes": ["The indices and the reflectance, at normal incidence, hold well below the gap and above the vibrations, and the polarisability is by Clausius and Mossotti's relation. A single permittivity is a mean over directions, and the single index and the reflectance follow from the mean electronic permittivity. The principal indices are listed lowest first, and the birefringence is their spread.", "Tensors have x along a and y in the plane of a and b, and a Born tensor is that of the atom at its site's listed position, with a row for each direction of the field.", "The listed frequencies are harmonic, at Γ and transverse, with each degenerate set given once. Stability away from Γ wasn't calculated.", "The static permittivity is for a cell that keeps its shape, so it leaves out any part from a piezoelectric strain.", "The remaining notes are on the crystal's structure and ground state.", "With spin–orbit coupling a gap in r²SCAN+rVV10 is usually too narrow, so it needn't be nearer the real one than the gap without."], "caution": "Some of these results are doubtful; see the notes after them.", "values": {"static_permittivity": 14.7, "electronic_permittivity": 14.2, "ionic_permittivity": 0.49, "refractive_index": 3.77, "principal_refractive_indices": [3.732, 3.786, 3.786], "birefringence": 0.055, "reflectance_below_the_gap": 0.337, "electronic_polarisability_Å3_per_formula_unit": 19.5, "static_permittivity_tensor": [[14.7, 0, 0], [0, 14.7, 0], [0, 0, 14.6]], "electronic_permittivity_tensor": [[14.3, 0, 0], [0, 14.3, 0], [0, 0, 13.9]], "born_charges_e": [{"site": "Be", "mean": 0.34, "tensor": [[0.26, 0.24, 0], [-0.24, 0.26, 0], [0, 0, 0.5]]}, {"site": "Ge", "mean": 0.87, "tensor": [[0.87, -0.27, 0], [0.27, 0.87, 0], [0, 0, 0.87]]}, {"site": "Sb", "mean": -0.61, "tensor": [[-0.41, 0, 0], [0, -0.72, -0.49], [0, -0.81, -0.69]]}], "infrared_active_frequencies_cm-1": [70, 102, 109, 223, 224, 233, 451, 482, 505], "permittivity_that_each_adds": [0.0, 0.19, 0.18, 0.0, 0.01, 0.06, 0.02, 0.01, 0.03], "other_optical_frequencies_cm-1": [106, 144, 144, 167, 222, 503], "highest_polar_longitudinal_frequency_cm-1": 507}, "structure": {"cell": {"a": 5.845, "c": 11.744}, "sites": [["Be", "4a", 0, 0, 0], ["Ge", "4b", 0, 0, 0.5], ["Sb", "8d", 0.22, 0.25, 0.125]], "relaxed_in": "r²SCAN+rVV10", "starting_structure": "a calculated one from the Alexandria database"}, "ground_state": {"method": "r²SCAN+rVV10", "program": "dft", "energy_above_hull_meV_per_atom": 15, "magnetic_order": "none"}, "notes_on_the_results": {"notes": ["The least direct gap is only 0.57 eV in r²SCAN, whose gaps are usually too narrow, so the electronic permittivity and the figures that follow from it may be too large. In our tests r²SCAN's ε∞ was 7% above measurement in GaAs, but 29% in Cu₂O, whose band edge has d states.", "Of the 0.49 that the ions add to the mean permittivity, 0.19 comes from the vibration at 102 cm⁻¹ (kinetic energy 90% Sb), 0.18 from that at 109 cm⁻¹ (80% Sb and 16% Ge) and 0.06 from that at 233 cm⁻¹ (71% Ge and 28% Sb). The polar vibrations' mean frequency, weighted by what each adds and taken over inverse squares, is 119 cm⁻¹.", "The lowest optical vibration's kinetic energy is 73% Sb and 26% Ge, and the highest one's 93% Be.", "Spin–orbit coupling closes the gap in r²SCAN+rVV10, so these values, which leave it out, may be far off.", "With so narrow a gap the electronic permittivity can be far off.", "The remaining notes are on the crystal's structure and ground state.", "In r²SCAN+rVV10, a gap as narrow as this crystal's is often half the real one, or less."]}, "run_times": {"this_property": ["r²SCAN+rVV10 finite-difference Γ-point phonons with their ground state (8 atoms, 200 k-points): 59 s on 16 vCPUs (AMD EPYC).", "r²SCAN DFPT permittivity and Born charges with their ground state (8 atoms, 200 k-points, further k-points of its own for the field's response): 77 s on 16 vCPUs (AMD EPYC).", "Together these used 36 vCPU-minutes."]}}